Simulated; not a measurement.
{"formula": "SrCa2RhO5", "space_group": "Immm", "property": "orbital make-up of the electronic states", "method": {"name": "r²SCAN, with Löwdin's projections of the states", "program": "our DFT code", "known_error": "In our tests on 61 crystals, our DFT code and VASP agreed within 0.05 eV on a centre and 1 point on a share nine times in ten, but another choice of orbitals often changes a share by 10 to 60% of itself, and typically moves a centre by 0.1 eV, or by 0.3 for an early metal's d and 0.7 for a metal's p."}, "notes": ["Our DFT code projects the states on free atoms' orbitals, made orthogonal by Löwdin's method, and our own script averages over energy, so counts and shares are approximate.", "A shell's centre is the mean energy of the middle 80% of its filled states, over all its element's atoms, and its marks are the means around their 10% and 90% points. Its count includes its share of the bonds, so a formally empty shell has one too.", "What a shell has below the lowest energy that is counted, as in the 2s bands of N, O and F, is left out, so its count can be short.", "Energies are from the valence-band top, and states are counted down to −12 eV. A shell may have gaps between its marks, so its centre is a mean and needn't be a level. Weight in a distant band can pull a mark far out, and the centre too.", "The shares of the highest filled and the lowest empty state are means over any states that are degenerate with them. Those within 0.3 eV can differ, since a flatter band nearby can outweigh that state.", "The rest of the states lies in shells that aren't named, such as most elements' outer s, or in no orbital, as between the atoms. Most metals' empty p shells aren't projected on, so their neighbours' counts and shares take in part of that weight.", "The empty d shells of Sr and Ca are projected on for the shares, and not for the counts.", "The d shells of Sr and Ca are wide enough to take in part of the neighbours' states, so their weight in the filled states can be too high.", "The remaining notes are on the crystal's structure and ground state.", "r²SCAN can choose the wrong magnetic order, or give one to a crystal that really has none."], "caution": "The crystal's structure or ground state is in some doubt; see the notes after the results.", "values": {"filled_shells": {"Rh 4d": {"electrons_per_atom": 6.9, "centre_eV": -3.59, "lower_mark_eV": -6.7, "upper_mark_eV": -0.3}, "O 2p": {"electrons_per_atom": 5.2, "centre_eV": -2.83, "lower_mark_eV": -5.6, "upper_mark_eV": -1.0}}, "shares_within_0.3_eV_of_the_valence_band_top_percent": {"Rh 4d": 49, "O 2p": 45, "Ca 3d": 3, "Sr 4d": 1, "the rest": 3}, "shares_within_0.3_eV_of_the_conduction_band_bottom_percent": {"Rh 4d": 57, "O 2p": 37, "Ca 3d": 2, "Sr 4d": 1, "the rest": 2}, "shares_of_the_highest_filled_state_percent": {"O 2p": 50, "Rh 4d": 46, "Sr 4d": 1, "the rest": 2}, "shares_of_the_lowest_empty_state_percent": {"Rh 4d": 59, "O 2p": 34, "Sr 4d": 3, "Ca 3d": 2, "the rest": 3}}, "structure": {"cell": {"a": 3.717, "b": 5.712, "c": 11.269}, "sites": [["Sr", "2a", 0, 0, 0], ["Ca", "4j", 0.5, 0, 0.2865], ["Rh", "2c", 0.5, 0.5, 0], ["O", "2d", 0.5, 0, 0.5], ["O", "8l", 0, 0.2428, 0.3678]], "relaxed_in": "r²SCAN", "starting_structure": "a calculated one from the Alexandria database"}, "ground_state": {"method": "r²SCAN", "program": "our DFT code", "energy_above_hull_meV_per_atom": 39, "magnetic_order": "antiferromagnetic"}, "notes_on_the_results": {"notes": ["The remaining notes are on the crystal's structure and ground state.", "In its magnetic order, a distortion shifts atoms by up to 0.03 Å, which is averaged out in the structure that is given.", "Without a U, the gap in r²SCAN of a compound with moments on an open d shell can be several times too narrow.", "The ground state leaves out spin–orbit coupling, which is strong on Rh, and can change or remove the moments, and with them the order and any gap."]}, "run_times": {"this_property": ["Our DFT code, r²SCAN single point with density of states, 2 runs (36 atoms, 75 k-points, 500-point k-mesh for the density of states, spin-polarised): 2.1 to 2.5 min each on 16 vCPUs (AMD EPYC).", "Of these, the runs added for the analysis of the shells (methods run: r²SCAN) used 33 vCPU-minutes.", "Of these, the runs added for the analysis of the band edges (methods run: r²SCAN) used 40 vCPU-minutes.", "A calculation may also rest on runs that weren't added for it."]}}